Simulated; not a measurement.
{"formula": "MgZnO2", "space_group": "P3m1", "property": "self-trapping of a carrier as a small polaron", "of": {"carrier": "hole"}, "method": {"name": "r²SCAN supercell at one k-point, searched from several distortions in PBEsol, with the carrier's self-interaction avoided by taking its energy from an orbital of the distorted, neutral cell and its forces from a run with a twentieth of it, and corrected for the cell's size", "program": "VASP 6.6.1, with our DFT code for the permittivities, and pydefect 0.10.1 for the correction", "known_error": "In 34 cases in oxides and halides, of which only three were free holes, it agreed with measurement on whether a carrier traps itself."}, "notes": ["The supercell has 72 atoms, and its images lie 9.8 Å apart. In that cell, at one mean-value k-point, away from Γ, VASP relaxed three starting distortions with PBEsol, and then with r²SCAN the two lowest that stayed localised. In r²SCAN, at that k-point, the undistorted cell's highest filled orbital is 64% on O and 36% on Zn, counting only what lies within spheres about the atoms. The hole's level is the energy of the highest filled orbital of the distorted, neutral cell.", "The remaining notes are on the crystal's structure and ground state.", "The gap of an oxide of Zn, Cd, In or tetravalent Sn in r²SCAN is often half the real one."], "caution": "Some of these results are doubtful; see the notes after them.", "values": {"trapping_energy_eV": null}, "structure": {"cell": {"a": 3.261, "c": 5.128}, "sites": [["Mg", "1a", 0, 0, 0], ["Zn", "1b", "1/3", "2/3", 0.4939], ["O", "1a", 0, 0, 0.6131], ["O", "1b", "1/3", "2/3", 0.1078]], "relaxed_in": "r²SCAN", "starting_structure": "a calculated one from the Materials Project"}, "ground_state": {"method": "r²SCAN", "program": "our DFT code", "energy_above_hull_meV_per_atom": 53, "magnetic_order": "none"}, "notes_on_the_results": {"notes": ["The numbers below aren't settled, and the hole may not be trapped at all, since it is spread over many atoms, and bound only by the correction for the cell's size.", "The hole traps itself, and gains 0.19 eV over a free one at the valence-band top. Its level lies 0.68 eV above that edge, and the distortion costs 0.49 eV of that. In this small cell the hole is on the verge of spreading out, so these numbers are for the lowest-energy structure in which it stayed localised. The true polaron may be a little wider, with a slightly different energy, and its level's depth is less certain than usual.", "16% of its orbital is on one O, with 29% in all on four more O and 7% on one Zn nearby. The first O's bond to Mg, of 1.98 Å, lengthens by 0.12 Å, and its 3 bonds to Zn, of 1.98 Å, lengthen by 0.04 Å.", "These energies already include pydefect's correction for the cell's small size, mostly for the ions' polarisation beyond it. It lowers the hole's energy by 0.29 eV and deepens its level by 0.57 eV, but those parts depend on the supercell, and only the totals belong to the crystal. The correction uses a high-frequency permittivity of 3.4, and a static permittivity of 7.0 to 7.5 by axis.", "Other starting structures left the hole on and around one O (one with 1 Mg and 3 Zn neighbours) but with another distortion, 0.07 eV higher (too little to tell which is truly lower). The valence-band top is mixed with Zn's 3d levels, which r²SCAN puts too high. That favours a free hole, so the trapping energy may be too low.", "Hopping barrier: not settled, since at a hop's midpoint the carrier spreads too far for this cell to show whether it is still bound.", "Another form of this crystal is 3 meV per atom lower, so this one may be unstable to a distortion that this supercell can't hold."]}, "run_times": {"this_property": ["Our DFT code, r²SCAN single point (4 atoms, 240 k-points): 5 s on 4 vCPUs (AMD EPYC).", "Our DFT code, r²SCAN DFPT Γ-point phonons, permittivity and Born charges with their ground state (4 atoms, 384 k-points, further k-points of its own for the field's response): 30 s on 4 vCPUs (Intel Xeon Platinum 8488C).", "pydefect, finite-size charge corrections, 7 runs: 2 to 3 s each on 4 vCPUs, summing to 17 s."]}}